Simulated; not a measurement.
{"formula": "Y2Fe", "space_group": "I4/mmm", "property": "optical response and colour of a metal", "method": {"name": "r²SCAN+rVV10", "program": "dft", "known_error": "In our tests on 21 metals, its reflectance near 633 nm missed the measured one by 4 percentage points in the median, but by 19 to 28 in copper, TiN and AuAl₂, and in an earlier test by 38 in VN."}, "notes": ["The spectrum is that of independent particles, without local fields or spin–orbit coupling. The free electrons' damping isn't calculated, but taken as 0.1 eV. The transitions between bands are smeared by 0.1 eV, and their lifetimes, which would smooth peaks and dips, are left out.", "A reflectance is a flat surface's at normal incidence, and the colour is that of its mirror reflection in daylight. They and ε are means over polarisations. The film is free-standing and has that mean ε, and the sunlight is AM1.5G. The sphere is far smaller than the wavelength, and a value for a range is a mean over photon energy. The dip is the lowest clear local minimum from 390 to 750 nm, and its place is only rough.", "These are the figures of the magnetic order that is given, and can change much with that order. The plasma energy and colour can be far off if the moments are false. Local fields would change ε most for light polarised perpendicular to its layers.", "The lowest plasmon is taken as the first energy at which ε₁ rises through zero with an ε₂ under 2, or under 5 if that zero is sharp. The strongest peak of energy loss can lie far higher. Over 8 eV ε₁ often grazes zero, so the plasmon can be many eV wide, and another zero could have counted. Its energy hasn't been tested against measurement.", "The remaining notes are on the crystal's structure and ground state.", "r²SCAN puts the magnetic metals Cr, Fe and Co too low in energy beside many of their compounds, so one that has been made can seem unstable, most of all where that element is among its competing phases.", "r²SCAN+rVV10 can give a metal moments that are too large, or that the real one lacks, and can choose the wrong order."], "caution": "The crystal's structure or ground state is in some doubt; see the notes after the results.", "structure": {"cell": {"a": 3.394, "c": 13.058}, "sites": [["Y", "4e", 0, 0, 0.3668], ["Fe", "2a", 0, 0, 0]], "relaxed_in": "r²SCAN+rVV10", "starting_structure": "a calculated one from the Alexandria database"}, "values": {"unscreened_plasma_energy_of_free_electrons_eV": 3.01, "least_unscreened_plasma_energy_over_polarisations_eV": 2.48, "polarisation_of_plasmon_and_onset": "across c", "lowest_plasmon_eV": 12.55, "interband_onset_eV": null, "reflectance_percent": {"450 nm": 44, "550 nm": 53, "633 nm": 54, "650 nm": 54}, "permittivity_at_633_nm": {"ε1": -2.7, "ε2": 16}, "dip_in_reflectance": {"wavelength_nm": 390, "reflectance_percent": 40}, "interband_ε2": {"0.5 eV": 41, "0.75 eV": 29, "1 eV": 33, "1.25 eV": 29, "1.5 eV": 24, "2 eV": 16, "3 eV": 9.1, "5 eV": 5.8}, "plasmonic_quality_−ε1/ε2_at_633_nm": 0.16, "colour_CIELAB": {"L*": 78, "a*": -3, "b*": 8, "C*": 8}, "sunlight_absorbed_by_an_opaque_piece_percent": 44, "daylight_through_a_10_nm_film_percent": 30, "width_of_hyperbolic_range_eV": 0.0, "absorption_of_a_small_sphere_in_water_um2_per_um3": {"400 to 700 nm": 22, "700 to 1350 nm": 5.6}, "mean_interband_ε2_from_800_to_2500_nm": 31}, "ground_state": {"method": "r²SCAN+rVV10", "program": "dft", "energy_above_hull_meV_per_atom": 178, "magnetic_order": "antiferromagnetic", "kind_of_order_is_decided_in_this_method": false}, "notes_on_the_results": {"notes": ["The free electrons' plasma energy is 3.01 eV (3.2 across c and 2.5 along c). The plasmon is given for light polarised across c, where the crystal conducts best. That polarisation's ε₁ first rises through zero at 0.76 eV, but with an ε₂ of 22 that is too damped to count as a plasmon. The lowest zero that is sharp, or has little loss, is the plasmon at 12.55 eV.", "For light polarised across c, the ε₂ of the transitions between bands is already over 1 at 0.3 eV, the lowest energy that is looked at, so no onset is given. A clear window, in which it stays under 1 just above the plasmon, is looked for only where the plasmon lies under 5 eV.", "At 633 nm, depending on the polarisation, it reflects 52% across c and 57% along c, a contrast of 6 points by the unrounded values.", "The absorption of a small sphere of it in water has no strong, clear peak between 0.5 and 5 eV, but rises to 84 μm² per μm³ by 5 eV. The sphere's plasmon needs ε₁ near −3.5 and a small ε₂.", "From 2.90 eV to 3.39 eV, ε₁ is negative for one polarisation and positive for another, and that is the widest of several such stretches. But to count as hyperbolic it has to be larger in size than ε₂ in both, and no such range is 0.05 eV wide. Within that stretch it comes nearest at 3.23 eV, where ε is 1.5 + 10i across c and −1.3 + 8.8i along c.", "The remaining notes are on the crystal's structure and ground state.", "The magnetic order is undecided, since the lowest states are too close to rank with confidence."]}, "run_times": {"this_property": ["r²SCAN+rVV10 single point with independent-particle optics (6 atoms, 1,600 k-points, 113 bands, k·p interpolation between the k-points, spin-polarised): 94 s on 16 vCPUs (Intel Xeon)."]}}